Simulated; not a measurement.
{"formula": "ScHfN2", "space_group": "P4/mmm", "property": "optical response and colour of a metal", "method": {"name": "r²SCAN", "program": "dft", "known_error": "In our tests on 21 metals, its reflectance near 633 nm missed the measured one by 4 percentage points in the median, but by 19 to 28 in copper, TiN and AuAl₂, and in an earlier test by 38 in VN."}, "notes": ["The spectrum is that of independent particles, without local fields or spin–orbit coupling. The free electrons' damping isn't calculated, but taken as 0.1 eV. The transitions between bands are smeared by 0.1 eV, and their lifetimes, which would smooth peaks and dips, are left out.", "A reflectance is a flat surface's at normal incidence, and the colour is that of its mirror reflection in daylight. They and ε are means over polarisations. The film is free-standing and has that mean ε, and the sunlight is AM1.5G. The sphere is far smaller than the wavelength, and a value for a range is a mean over photon energy. The dip is the lowest clear local minimum from 390 to 750 nm, and its place is only rough.", "The lowest plasmon is taken as the first energy at which ε₁ rises through zero with an ε₂ under 2, or under 5 if that zero is sharp. The strongest peak of energy loss can lie far higher."], "values": {"unscreened_plasma_energy_of_free_electrons_eV": 6.88, "least_unscreened_plasma_energy_over_polarisations_eV": 6.71, "polarisation_of_plasmon_and_onset": "none, as they are those of the mean ε", "lowest_plasmon_eV": 2.53, "interband_onset_eV": null, "width_of_clear_window_above_plasmon_eV": 0.44, "reflectance_percent": {"450 nm": 3, "550 nm": 80, "633 nm": 90, "650 nm": 90}, "permittivity_at_633_nm": {"ε1": -5.9, "ε2": 0.92}, "dip_in_reflectance": {"wavelength_nm": 470, "reflectance_percent": 1}, "interband_ε2": {"0.5 eV": 0.56, "0.75 eV": 0.17, "1 eV": 0.54, "1.25 eV": 2.0, "1.5 eV": 0.99, "2 eV": 0.28, "3 eV": 1.2, "5 eV": 5.5}, "plasmonic_quality_−ε1/ε2_at_633_nm": 6.3, "colour_CIELAB": {"L*": 90, "a*": -10, "b*": 96, "C*": 96}, "sunlight_absorbed_by_an_opaque_piece_percent": 24, "daylight_through_a_10_nm_film_percent": 89, "width_of_hyperbolic_range_eV": 0.0, "absorption_of_a_small_sphere_in_water_um2_per_um3": {"400 to 700 nm": 46, "700 to 1350 nm": 2.3}, "mean_interband_ε2_from_800_to_2500_nm": 0.9}, "structure": {"cell": {"a": 3.187, "c": 4.494}, "sites": [["Sc", "1a", 0, 0, 0], ["Hf", "1d", 0.5, 0.5, 0.5], ["N", "1b", 0, 0, 0.5], ["N", "1c", 0.5, 0.5, 0]], "relaxed_in": "r²SCAN", "starting_structure": "a calculated one from the Open Quantum Materials Database"}, "ground_state": {"method": "r²SCAN", "program": "dft", "energy_above_hull_meV_per_atom": 0, "magnetic_order": "none"}, "notes_on_the_results": {"notes": ["The free electrons' plasma energy is 6.88 eV (7.0 across c and 6.7 along c). With the transitions between bands, the lowest plasmon lies at 2.53 eV, where the mean ε₁ rises through zero and ε₂, with the free electrons' part, is 0.38. By axis, the lowest plasmons are: 2.54 eV across c and 2.52 eV along c.", "Up to 8 eV, the mean ε₂ of the transitions between bands has a local peak of 2.0 at 1.2 eV. It is already over 1 at 0.3 eV, the lowest energy that is looked at, so no onset is given. But it falls under 1 higher up. Counting only energies below 5 eV, it stays there longest from 1.50 eV, and that stretch ends at 2.97 eV. It stays under 1 from the plasmon up to 2.97 eV, which is a clear window of 0.44 eV.", "At 633 nm, depending on the polarisation, it reflects 92% across c and 86% along c, a contrast of 6 points.", "Between 0.5 and 5 eV, a small sphere of it in water absorbs with its most prominent peak at 2.15 eV, where its cross-section for each volume is 346 μm² per μm³ and ε is −3.5 + 0.58i. The sphere's plasmon needs ε₁ near −3.5 and a small ε₂."]}, "run_times": {"this_property": ["r²SCAN single point with independent-particle optics (4 atoms, 1,280 k-points, 26 empty bands): 9.9 min on 4 vCPUs (AMD EPYC)."]}}